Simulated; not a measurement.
{"formula": "La6CoIn2", "space_group": "C2/m", "property": "optical response and colour of a metal", "method": {"name": "r²SCAN", "program": "dft", "known_error": "In our tests on 21 metals, its reflectance near 633 nm missed the measured one by 4 percentage points in the median, but by 19 to 28 in copper, TiN and AuAl₂, and in an earlier test by 38 in VN."}, "notes": ["The spectrum is that of independent particles, without local fields or spin–orbit coupling. The free electrons' damping isn't calculated, but taken as 0.1 eV. The transitions between bands are smeared by 0.1 eV, and their lifetimes, which would smooth peaks and dips, are left out.", "A reflectance is a flat surface's at normal incidence, and the colour is that of its mirror reflection in daylight. They and ε are means over polarisations. The film is free-standing and has that mean ε, and the sunlight is AM1.5G. The sphere is far smaller than the wavelength, and a value for a range is a mean over photon energy. The dip is the lowest clear local minimum from 390 to 750 nm, and its place is only rough.", "r²SCAN misplaces the f levels of La, so the transitions from or to them are unreliable.", "The lowest plasmon is taken as the first energy at which ε₁ rises through zero with an ε₂ under 2, or under 5 if that zero is sharp. The strongest peak of energy loss can lie far higher. Over 8 eV ε₁ often grazes zero, so the plasmon can be many eV wide, and another zero could have counted. Its energy hasn't been tested against measurement.", "The remaining notes are on the crystal's structure and ground state.", "r²SCAN puts the magnetic metals Cr, Fe and Co too low in energy beside many of their compounds, so one that has been made can seem unstable, most of all where that element is among its competing phases."], "structure": {"cell": {"a": 12.743, "b": 7.432, "c": 7.43, "beta": 125.54}, "sites": [["La", "4i", 0.24, 0, 0.2296], ["La", "8j", 0.0056, 0.2574, 0.2628], ["Co", "2a", 0, 0, 0], ["In", "4i", 0.2499, 0, 0.7489]], "relaxed_in": "r²SCAN", "starting_structure": "a calculated one from the Alexandria database"}, "values": {"unscreened_plasma_energy_of_free_electrons_eV": 2.41, "least_unscreened_plasma_energy_over_polarisations_eV": 2.3, "polarisation_of_plasmon_and_onset": "in the direction in which the crystal conducts best", "lowest_plasmon_eV": 10.75, "interband_onset_eV": null, "reflectance_percent": {"450 nm": 50, "550 nm": 54, "633 nm": 56, "650 nm": 56}, "permittivity_at_633_nm": {"ε1": -2.6, "ε2": 19}, "dip_in_reflectance": {"wavelength_nm": 420, "reflectance_percent": 48}, "interband_ε2": {"0.5 eV": 62, "0.75 eV": 41, "1 eV": 37, "1.25 eV": 33, "1.5 eV": 29, "2 eV": 19, "3 eV": 13, "5 eV": 7.5}, "plasmonic_quality_−ε1/ε2_at_633_nm": 0.13, "colour_CIELAB": {"L*": 79, "a*": -1, "b*": 4, "C*": 4}, "sunlight_absorbed_by_an_opaque_piece_percent": 42, "daylight_through_a_10_nm_film_percent": 25, "width_of_hyperbolic_range_eV": 0.0, "absorption_of_a_small_sphere_in_water_um2_per_um3": {"400 to 700 nm": 17, "700 to 1350 nm": 4.9}, "mean_interband_ε2_from_800_to_2500_nm": 38}, "ground_state": {"method": "r²SCAN", "program": "dft", "energy_above_hull_meV_per_atom": 15, "magnetic_order": "none"}, "notes_on_the_results": {"notes": ["The free electrons' plasma energy is 2.41 eV (2.6 at 19° from a, 2.3 along b and 2.3 at 16° from c). The plasmon is given for light polarised in the direction in which the crystal conducts best. That polarisation's ε₁ first rises through zero at 0.53 eV, but with an ε₂ of 61 that is too damped to count as a plasmon. The lowest zero that is sharp, or has little loss, is the plasmon at 10.75 eV.", "For light polarised in the direction in which the crystal conducts best, the ε₂ of the transitions between bands is already over 1 at 0.3 eV, the lowest energy that is looked at, so no onset is given. A clear window, in which it stays under 1 just above the plasmon, is looked for only where the plasmon lies under 5 eV.", "At 633 nm, depending on the polarisation, the reflectance runs from 55 to 58%, a contrast of 3 points.", "The absorption of a small sphere of it in water has no strong, clear peak between 0.5 and 5 eV, but rises to 71 μm² per μm³ by 5 eV. The sphere's plasmon needs ε₁ near −3.5 and a small ε₂.", "From 0.35 eV to 0.74 eV, ε₁ is negative for one polarisation and positive for another, and that is the widest of several such stretches. But to count as hyperbolic it has to be larger in size than ε₂ in both, and no such range is 0.05 eV wide. Within that stretch it comes nearest at 0.62 eV, where ε is −7.0 + 49i at 5° from c and 8.1 + 53i nearly perpendicular to the bc plane."]}, "run_times": {"this_property": ["r²SCAN single point with independent-particle optics (9 atoms, 192 k-points, 48-point k-mesh for the optics, 210 bands, k·p interpolation between the k-points): 2.6 min on 4 vCPUs (AMD EPYC)."]}}